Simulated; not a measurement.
{"title": "SiH₂Cl₂(g) → SiHCl₂* + H*, at the two atoms of one dimer (bare Ge and bare Ge) on Si₀.₇₅Ge₀.₂₅(001)-2×1, strained to the lattice of Si (−1.0%)", "sort": "dissociative adsorption", "process": "epitaxy on Si₀.₇₅Ge₀.₂₅ from the vapour, or its doping, pretreatment or contamination", "equation": "SiH₂Cl₂(g) → SiHCl₂* + H*", "surface": "Si₀.₇₅Ge₀.₂₅(001)-2×1, strained to the lattice of Si (−1.0%): rows of dimers, eight to a cell. It is clean. The site is the two atoms of one dimer (Ge and Ge), which are bare. In the equation, * marks a group on the surface.", "molecules": ["dichlorosilane"], "series": [{"series": "dissociative adsorption, as the crystal changes (reaction: SiH₂Cl₂(g) → SiHCl₂* + H*; face: (001)-2×1; cover of the other sites: none; strain: that of growth on Si; at the two atoms of one dimer (bare Ge and bare Ge))", "what_changes": "the crystal", "here": "Si₀.₇₅Ge₀.₂₅"}, {"series": "dissociative adsorption, as the site's atoms change (reaction: SiH₂Cl₂(g) → SiHCl₂* + H*; crystal: Si₀.₇₅Ge₀.₂₅; face: (001)-2×1; cover of the other sites: none; site: the two atoms of one dimer; strain: that of growth on Si)", "what_changes": "the site's atoms", "here": "at the two atoms of one dimer (bare Ge and bare Ge)"}, {"series": "dissociative adsorption, as the reaction changes (crystal: Si₀.₇₅Ge₀.₂₅; face: (001)-2×1; cover of the other sites: none; strain: that of growth on Si; at the two atoms of one dimer (bare Ge and bare Ge))", "what_changes": "the reaction", "here": "SiH₂Cl₂(g) → SiHCl₂* + H*"}], "method": {"slab": "The slab has 7 atomic layers, and was built, before its strain, at the weighted mean of the r²SCAN+rVV10 lattice constants of Si and Ge. Its atoms are in one fixed random arrangement, apart from the site's, and other arrangements would give other values. Its lowest two layers are held, as is the underside's ending of H. The top's reconstruction and cover were chosen, and weren't tested against others. For this record DFT relaxed all but the 64 held atoms of the slab's 144 (Ge₂₉Si₈₃H₃₂), in a periodic cell of 15.37 by 15.37 Å at 90° (2.36 nm²) that is 27.5 Å high.", "dft": "Plane-wave PAW DFT in our DFT code, with a cutoff of 510 eV (around which the plane waves fade out), the single k-point (0.25, 0.25), Gaussian smearing of 0.02 eV and a dipole correction. Each gas is one molecule in a box, at the same cutoff. Structures were converged on r²SCAN+rVV10's own forces, to 0.03 eV/Å unless a doubt says otherwise, by our optimiser, in which a learned potential only chooses the next point. Each energy is then a single point with a search for lower electronic states, magnetic ones included. The values in HSE06-D3(BJ), rev-vdW-DF2 and RPBE are such single points on r²SCAN+rVV10's structures, and not those methods' own minima or saddles. RPBE has no dispersion term, so can put a state that dispersion binds, as it does a large adsorbed molecule, far too high.", "search": "Paths were searched with the potential PET-MAD (PET-MAD-S 1.6, learned from r²SCAN without spin), with D3(BJ) added. From 2 choices of reacting atoms it relaxed 212 poses with the bonds half made, tried to climb from 29 of them to saddles, and drove the bonds from 20 other starts, and found 17 paths, repeats included. Some of those tries were on this slab with its other bare atoms of group IV capped by H, since the potential can let them catch the fragments. A saddle from there was only a first guess on the bare slab. 3 of the lowest paths were then tried in DFT. The record gives one that runs downhill from the gas if there is one, and otherwise the lowest, preferring those without side reactions. Each saddle has a negative curvature in DFT, and was followed down on both sides. A lower path, or another reaction altogether, may exist. Any barrier between the gas and the path's start wasn't searched for in DFT.", "zero_point_terms": "They are harmonic, from the vibrations of 11 atoms at and around the reacting bonds, with all the others held. Each is for r²SCAN+rVV10's own states, and needn't suit a method whose value is between others.", "warnings": "The optimiser's points go through the program's interface for dynamics, which can warn of a trajectory's energy whenever the search jumps to an unrelated structure. A real change of electronic state at a given structure shows against its single point, and is then listed as a doubt."}, "known_errors": ["This sort of step missed our check against measurements. Against 3 measured activation energies of hydrides' and HCl's sticking on Si(001) and Ge(001), with zero-point terms added and the lowest of our mechanisms for each, r²SCAN+rVV10 was off by 0.33 eV on average (98% of their mean size), and too low in each. On the same structures the error was 0.26 eV (77%) in HSE06-D3(BJ), 0.21 eV (62%) in rev-vdW-DF2, 0.19 eV (57%) in RPBE. An apparent activation energy of sticking is only a rough measure of the saddle's energy from the gas.", "In 94 random steps of this kind, a second search with two to four times the tries found a path more than 0.1 eV lower, or one with no barrier, in 6, where barriers averaged 1.0 eV. Six slower ones hadn't ended, and neither search can find a mechanism that wasn't among its routes.", "On our structures, mostly of non-metals, VASP's single points repeated 133 of r²SCAN+rVV10's barriers to 0.008 eV on average (1% of their mean size), and 159 reaction energies to 0.012 eV (1%). A finer k-mesh moved such values by under 0.01 eV on average (under 1%), and by 0.17 eV at most.", "Energies are electronic ones, extrapolated to no smearing, with no zero-point, thermal or entropy terms and no spin–orbit coupling. They hold for this slab and coverage, and the slab's size wasn't varied for this case."], "reacting_bonds": {"site_and_mechanism": "SiHCl₂ goes to a surface Ge atom and H to the other", "bonds_to_form": ["Si145–Ge12", "H148–Ge11"], "bonds_to_break": ["Si145–H148"]}, "outcome": "One saddle was found on the path.", "values": [{"quantity": "barrier", "definition": "The energy of the saddle less that of the adsorbed complex. The path itself starts 0.13 eV above the latter, and no barrier between those two was calculated.", "eV": {"r²SCAN+rVV10": 0.59, "HSE06-D3(BJ)": 0.67, "rev-vdW-DF2": 0.67, "RPBE": 0.67}, "agreement": "The slab's 3 methods with dispersion span 0.08 eV, or 14% of r²SCAN+rVV10's value.", "zero_point_term_to_add_eV": {"r²SCAN+rVV10": -0.04}}, {"quantity": "saddle's energy from the gas", "definition": "The energy of the saddle less that of the reactants apart. It's negative where the saddle lies below the gas's level.", "eV": {"r²SCAN+rVV10": 0.12, "HSE06-D3(BJ)": 0.05, "rev-vdW-DF2": 0.23, "RPBE": 0.84}, "agreement": "The slab's 3 methods with dispersion agree on the sign, and span 0.18 eV, or 150% of r²SCAN+rVV10's value. RPBE, without dispersion, has the same sign as r²SCAN+rVV10.", "zero_point_term_to_add_eV": {"r²SCAN+rVV10": -0.02}}, {"quantity": "reverse barrier", "definition": "The energy of the saddle less that of the path's end.", "eV": {"r²SCAN+rVV10": 1.92, "HSE06-D3(BJ)": 2.0, "rev-vdW-DF2": 1.72, "RPBE": 1.62}, "agreement": "The slab's 3 methods with dispersion span 0.28 eV, or 15% of r²SCAN+rVV10's value.", "zero_point_term_to_add_eV": {"r²SCAN+rVV10": -0.03}}, {"quantity": "largest rise", "definition": "Each method's own largest rise from one state to a later one, between the reactants and the products, among the states that it calculated. In r²SCAN+rVV10 it's from the adsorbed complex to the saddle.", "eV": {"r²SCAN+rVV10": 0.59, "HSE06-D3(BJ)": 0.67, "rev-vdW-DF2": 0.67, "RPBE": 0.84}, "agreement": "The slab's 3 methods with dispersion span 0.08 eV, or 14% of r²SCAN+rVV10's value.", "zero_point_term_to_add_eV": {"r²SCAN+rVV10": -0.04}}, {"quantity": "adsorption energy", "definition": "The energy of the adsorbed complex less that of the reactants apart. It's negative where the gas binds, before it reacts. Only places near the reacting sites were searched.", "eV": {"r²SCAN+rVV10": -0.47, "HSE06-D3(BJ)": -0.62, "rev-vdW-DF2": -0.44, "RPBE": 0.17}, "agreement": "The slab's 3 methods with dispersion agree on the sign, and span 0.18 eV, or 38% of r²SCAN+rVV10's value. RPBE, without dispersion, has the opposite sign to r²SCAN+rVV10.", "zero_point_term_to_add_eV": {"r²SCAN+rVV10": 0.01}}, {"quantity": "reaction energy", "definition": "The energy of the path's end less that of the reactants apart. It's negative where the step releases energy. The product is the minimum in which this path ends, and may not be the lowest.", "eV": {"r²SCAN+rVV10": -1.8, "HSE06-D3(BJ)": -1.96, "rev-vdW-DF2": -1.49, "RPBE": -0.78}, "agreement": "The slab's 3 methods with dispersion agree on the sign, and span 0.47 eV, or 26% of r²SCAN+rVV10's value. RPBE, without dispersion, has the same sign as r²SCAN+rVV10.", "zero_point_term_to_add_eV": {"r²SCAN+rVV10": 0.01}}], "rate_constants": {"about": "log₁₀ of rates in s⁻¹ over one saddle at one site, by harmonic transition-state theory. Each takes its method's energies, and r²SCAN+rVV10's quantum vibrations of the atoms that the zero-point terms cover, with those under 50 cm⁻¹ raised to that. The spread is that of the methods with dispersion. It isn't the whole error, since tunnelling, other paths, anharmonic motion and the other atoms' entropy are left out. None is given where a barrier is too low for the theory, or from a molecule that the method binds by under 3kT. They haven't been checked against measurements, and aren't rates of growth or etching.", "tables": [{"of": "From the gas over the saddle. It's for a free site and an ideal gas at 1 Torr, and holds while adsorbed molecules mostly desorb again. None is given where they would mostly fill the site.", "rates": [{"celsius": 400, "log10_per_second": {"r²SCAN+rVV10": 0.1, "HSE06-D3(BJ)": 0.7, "rev-vdW-DF2": -0.6, "RPBE": -5.2}, "spread_in_decades": 1.3}, {"celsius": 600, "log10_per_second": {"r²SCAN+rVV10": 0.5, "HSE06-D3(BJ)": 1.0, "rev-vdW-DF2": -0.1, "RPBE": -3.6}, "spread_in_decades": 1.1}, {"celsius": 800, "log10_per_second": {"r²SCAN+rVV10": 0.8, "HSE06-D3(BJ)": 1.2, "rev-vdW-DF2": 0.3, "RPBE": -2.6}, "spread_in_decades": 0.9}, {"celsius": 1000, "log10_per_second": {"r²SCAN+rVV10": 1.0, "HSE06-D3(BJ)": 1.3, "rev-vdW-DF2": 0.6, "RPBE": -1.8}, "spread_in_decades": 0.7}]}, {"of": "From the adsorbed complex over the saddle. The molecule can desorb instead, so this doesn't rank gases by how readily they react.", "rates": [{"celsius": 400, "log10_per_second": {"r²SCAN+rVV10": 7.8, "HSE06-D3(BJ)": 7.3, "rev-vdW-DF2": 7.3, "RPBE": null}, "spread_in_decades": 0.5}, {"celsius": 600, "log10_per_second": {"r²SCAN+rVV10": 8.8, "HSE06-D3(BJ)": 8.3, "rev-vdW-DF2": 8.3, "RPBE": null}, "spread_in_decades": 0.5}, {"celsius": 800, "log10_per_second": {"r²SCAN+rVV10": 9.4, "HSE06-D3(BJ)": 9.0, "rev-vdW-DF2": 9.0, "RPBE": null}, "spread_in_decades": 0.4}, {"celsius": 1000, "log10_per_second": {"r²SCAN+rVV10": 9.8, "HSE06-D3(BJ)": 9.5, "rev-vdW-DF2": 9.5, "RPBE": null}, "spread_in_decades": 0.3}]}, {"of": "Backwards from the path's end over the saddle.", "rates": [{"celsius": 400, "log10_per_second": {"r²SCAN+rVV10": -1.1, "HSE06-D3(BJ)": -1.7, "rev-vdW-DF2": 0.5, "RPBE": 1.2}, "spread_in_decades": 2.2}, {"celsius": 600, "log10_per_second": {"r²SCAN+rVV10": 2.2, "HSE06-D3(BJ)": 1.7, "rev-vdW-DF2": 3.4, "RPBE": 3.9}, "spread_in_decades": 1.7}, {"celsius": 800, "log10_per_second": {"r²SCAN+rVV10": 4.3, "HSE06-D3(BJ)": 3.9, "rev-vdW-DF2": 5.2, "RPBE": 5.7}, "spread_in_decades": 1.3}, {"celsius": 1000, "log10_per_second": {"r²SCAN+rVV10": 5.7, "HSE06-D3(BJ)": 5.3, "rev-vdW-DF2": 6.5, "RPBE": 6.8}, "spread_in_decades": 1.2}]}]}, "notes": ["HSE06-D3(BJ)'s values are less sure, since the program warned of the surface before the step, the saddle, the path's end and the adsorbed complex (dispersion reference change)."], "states": {"about": "All of these are r²SCAN+rVV10's, unless a key names another method. An atom's number is its place in the cell, and a bonded neighbour is any atom within about 1.3 times the sum of the covalent radii, which at a saddle can be a mere contact. Energies count from the surface before the step, with any arriving gas far away. An imaginary wavenumber is from DFT's curvature along a direction that the optimiser's model gave, so its size is a lower limit. Stiff vibrations are the harmonic ones above 1300 cm⁻¹, of the atoms around the reacting bonds alone. Bader's charges are left out where their basins were doubtful, and on a slab with covalent bonds between like atoms, where their signs can mislead. Löwdin's are on another scale, and are too positive by the electrons that their orbitals miss, as their mean shows. A slab's gap and edges are those of the whole thin slab at its k-points, surface states and underside included, so they aren't the material's own. Those points omit Γ, so they can overstate even the slab's gap, and serve only to compare states. Where a molecule has no bound empty level, its LUMO is a state of its box. The dipole is the whole cell's, and is positive where its positive end is on top.", "in_order": [{"state": "the surface before the step", "is": "a minimum", "bonded_neighbours_Å": {"Ge11": "Si27 2.37, Ge23 2.41, Ge12 2.50", "Ge12": "Si28 2.46, Si24 2.47, Ge11 2.50"}, "loewdin_charges_e": {"Ge11": 0.2, "Ge12": -0.13, "mean of all atoms": 0.04}, "gap_eV": {"r²SCAN+rVV10": 0.71, "HSE06-D3(BJ)": 1.09}, "band_edges_from_the_vacuum_eV": {"r²SCAN+rVV10": {"highest_filled": -5.32, "lowest_empty": -4.61}, "HSE06-D3(BJ)": {"highest_filled": -5.47, "lowest_empty": -4.38}}, "dipole_e_Å": -0.24}, {"state": "the arriving gas", "is": "a molecule of SiH₂Cl₂", "lengths_Å": {"Si145–H148": 1.47}, "stiff_vibrations_per_cm": [2268, 2280], "bonded_neighbours_Å": {"Si145": "H148 1.47, H149 1.47, Cl146 2.04, Cl147 2.04", "H148": "Si145 1.47"}, "loewdin_charges_e": {"Si145": 0.97, "H148": -0.08, "mean of all atoms": 0.07}, "homo_lumo_gap_eV": {"r²SCAN+rVV10": 7.38, "HSE06-D3(BJ)": 8.03}}, {"state": "the adsorbed complex", "is": "a minimum off the path, the lowest that was found with the gas whole, which may lie at another site", "energy_eV": -0.47, "lengths_Å": {"Si145–H148": 1.47, "Cl147–Ge11": 2.86, "Si145–Ge7": 3.85}, "stiff_vibrations_per_cm": [2260, 2295], "bonded_neighbours_Å": {"Ge7": "Si8 2.44, Ge19 2.50, Ge23 2.51", "Ge11": "Si27 2.38, Ge23 2.42, Ge12 2.53", "Si145": "H148 1.47, H149 1.47, Cl146 2.03, Cl147 2.08", "Cl147": "Si145 2.08", "H148": "Si145 1.47"}, "loewdin_charges_e": {"Ge7": -0.15, "Ge11": 0.2, "Si145": 0.93, "Cl147": -0.17, "H148": -0.06, "mean of all atoms": 0.04}, "gap_eV": {"r²SCAN+rVV10": 0.72, "HSE06-D3(BJ)": 1.1}, "dipole_e_Å": -0.1}, {"state": "the path's start", "is": "a minimum", "energy_eV": -0.34, "lengths_Å": {"Si145–Ge12": 4.22, "H148–Ge11": 2.11, "Si145–H148": 1.51}}, {"state": "the saddle", "is": "a saddle", "energy_eV": 0.12, "lengths_Å": {"Si145–Ge12": 2.84, "H148–Ge11": 1.77, "Si145–H148": 1.63}, "angles_deg": {"H148–Si145–Ge12": 80, "Si145–H148–Ge11": 124}, "imaginary_wavenumber_per_cm": 157, "stiff_vibrations_per_cm": [1484, 2205], "bonded_neighbours_Å": {"Ge11": "H148 1.77, Si27 2.38, Ge23 2.43, Ge12 2.51", "Ge12": "Si28 2.42, Si24 2.42, Si145 2.84, Ge11 2.51", "Si145": "H149 1.48, H148 1.63, Cl147 2.05, Cl146 2.06, Ge12 2.84", "H148": "Si145 1.63, Ge11 1.77"}, "loewdin_charges_e": {"Ge11": 0.16, "Ge12": -0.18, "Si145": 0.92, "H148": -0.08, "mean of all atoms": 0.04}, "gap_eV": {"r²SCAN+rVV10": 0.74, "HSE06-D3(BJ)": 1.12}, "dipole_e_Å": -0.26}, {"state": "the path's end", "is": "a minimum", "energy_eV": -1.8, "lengths_Å": {"Si145–Ge12": 2.37, "H148–Ge11": 1.54, "Si145–H148": 4.12}, "stiff_vibrations_per_cm": [2060, 2239], "bonded_neighbours_Å": {"Ge11": "H148 1.54, Si27 2.39, Ge23 2.43, Ge12 2.49", "Ge12": "Si145 2.37, Si28 2.39, Si24 2.39, Ge11 2.49", "Si145": "H149 1.48, Cl146 2.06, Cl147 2.06, Ge12 2.37", "H148": "Ge11 1.54"}, "loewdin_charges_e": {"Ge11": 0.09, "Ge12": -0.09, "Si145": 0.82, "H148": -0.01, "mean of all atoms": 0.04}, "gap_eV": {"r²SCAN+rVV10": 0.76, "HSE06-D3(BJ)": 1.14}, "dipole_e_Å": -0.22}]}, "structures": {"about": "Positions in Å of the reacting groups and the atoms that hold them, with the vacuum along +z. The slab is periodic in its plane, so two bonded atoms may be printed a cell apart. The minima and saddles are r²SCAN+rVV10's.", "the path's start": "Ge11 8.65 7.74 14.86; Ge12 11.07 7.69 15.59; Ge23 7.77 5.65 14.02; Si24 11.44 5.85 13.98; Si27 7.84 9.77 13.91; Si28 11.45 9.49 13.96; Si145 7.77 8.21 18.18; Cl146 8.05 6.27 18.72; Cl147 9.34 9.37 18.76; H148 7.70 8.23 16.67; H149 6.52 8.73 18.75", "the saddle": "Ge11 8.55 7.73 14.88; Ge12 11.01 7.69 15.41; Ge23 7.78 5.61 14.00; Si24 11.45 5.80 13.96; Si27 7.83 9.80 13.93; Si28 11.46 9.55 13.93; Si145 9.42 7.78 17.76; Cl146 10.25 5.95 18.20; Cl147 10.41 9.54 18.17; H148 8.25 7.80 16.63; H149 8.36 7.84 18.80", "the path's end": "Ge11 8.32 7.73 15.19; Ge12 10.81 7.66 15.16; Ge23 7.80 5.68 14.00; Si24 11.42 5.75 13.86; Si27 7.85 9.72 13.96; Si28 11.45 9.59 13.90; Si145 11.93 7.43 17.23; Cl146 12.09 5.42 17.65; Cl147 13.83 8.23 17.11; H148 7.86 7.75 16.66; H149 11.29 8.06 18.40"}, "run_times": ["relaxations with the learned potential PET-MAD and D3(BJ) (144 atoms): 39 s on 8 vCPUs (AMD EPYC).", "r²SCAN+rVV10 relaxation in our DFT code, with the learned potential PET-MAD choosing the steps, 6 runs (144 to 149 atoms): 79 to 255 s each on 16 vCPUs (AMD EPYC).", "r²SCAN+rVV10 single point in our DFT code, with a search for lower electronic states, 9 runs (144 to 149 atoms): 195 to 374 s each on 16 vCPUs (AMD EPYC, Intel Xeon).", "search for the step's paths with the learned potential PET-MAD and D3(BJ), 2 runs (149 to 163 atoms): 2,251 to 3,552 s each on 16 vCPUs (AMD EPYC).", "r²SCAN+rVV10 relaxation of a molecule in our DFT code, with the learned potential PET-MAD choosing the steps (5 atoms): 17 s on 8 vCPUs (AMD EPYC).", "r²SCAN+rVV10 single point of a molecule in our DFT code, with a search for lower electronic states (5 atoms): 21 s on 8 vCPUs (AMD EPYC).", "r²SCAN+rVV10 search for saddles and their ends in our DFT code, with the learned potential PET-MAD choosing the steps (149 atoms): 1,299 s on 16 vCPUs (AMD EPYC).", "rev-vdW-DF2 single point of a molecule in our DFT code, with a search for lower electronic states (5 atoms): 11 s on 8 vCPUs (AMD EPYC).", "RPBE single point of a molecule in our DFT code, with a search for lower electronic states (5 atoms): 7 s on 8 vCPUs (AMD EPYC).", "HSE06-D3(BJ) single point of a molecule in our DFT code, with a search for lower electronic states (5 atoms): 16 s on 8 vCPUs (AMD EPYC).", "rev-vdW-DF2 single point in our DFT code, with a search for lower electronic states (144 atoms): 101 s on 16 vCPUs (AMD EPYC).", "RPBE single point in our DFT code, with a search for lower electronic states (144 atoms): 106 s on 16 vCPUs (AMD EPYC).", "HSE06-D3(BJ) single point in our DFT code, with a search for lower electronic states (144 atoms): 25 s on one H200.", "rev-vdW-DF2 single points on 3 structures in our DFT code, with a search for lower electronic states (149 atoms): 363 s on 16 vCPUs (AMD EPYC).", "RPBE single points on 3 structures in our DFT code, with a search for lower electronic states (149 atoms): 344 s on 16 vCPUs (AMD EPYC).", "HSE06-D3(BJ) single points on 3 structures in our DFT code, with a search for lower electronic states (149 atoms): 71 s on one H200.", "r²SCAN+rVV10 force constants by finite differences in our DFT code, 4 runs (144 to 149 atoms): 667 to 1,756 s each on 16 vCPUs (AMD EPYC).", "r²SCAN+rVV10 force constants by finite differences in our DFT code (5 atoms): 58 s on 8 vCPUs (AMD EPYC)."]}